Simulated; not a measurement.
{"formula": "Y5ScIr6", "space_group": "Cmmm", "property": "orbital make-up of the electronic states", "method": {"name": "r²SCAN, with Löwdin's projections of the states", "program": "our DFT code", "known_error": "In our tests on 61 crystals, our DFT code and VASP agreed within 0.05 eV on a centre and 1 point on a share nine times in ten, but another choice of orbitals often changes a share by 10 to 60% of itself, and typically moves a centre by 0.1 eV, or by 0.3 for an early metal's d and 0.7 for a metal's p."}, "notes": ["Our DFT code projects the states on free atoms' orbitals, made orthogonal by Löwdin's method, and our own script averages over energy, so counts and shares are approximate.", "A shell's centre is the mean energy of the middle 80% of its filled states, over all its element's atoms, and its marks are the means around their 10% and 90% points. Its count includes its share of the bonds, so a formally empty shell has one too.", "Energies are from the Fermi level, and states are counted down to −12 eV, or −17 for Y 4d and Sc 3d. A shell may have gaps between its marks, so its centre is a mean and needn't be a level. Weight in a distant band can pull a mark far out, and the centre too.", "Densities of states are of both spins, and are converged to about 5%, except beside narrow peaks and in dips. Those at the Fermi level are averaged over about 0.1 eV, so beside a steep edge they take in its tail.", "The rest of the states lies in shells that aren't named, such as most elements' outer s, or in no orbital, as between the atoms. Most metals' empty p shells aren't projected on, so their neighbours' counts and shares take in part of that weight.", "The d shells of Y and Sc are wide enough to take in part of the neighbours' states, so their weight in the filled states and at the Fermi level can be too high.", "These states are calculated without spin–orbit coupling, which would split Ir 5d."], "values": {"filled_shells": {"Y 4d": {"electrons_per_atom": 2.1, "centre_eV": -2.9, "lower_mark_eV": -4.6, "upper_mark_eV": -1.0}, "Sc 3d": {"electrons_per_atom": 1.7, "centre_eV": -2.63, "lower_mark_eV": -4.3, "upper_mark_eV": -0.9}, "Ir 5d": {"electrons_per_atom": 8.1, "centre_eV": -2.59, "lower_mark_eV": -3.8, "upper_mark_eV": -1.4}}, "states_at_the_fermi_level_per_eV_per_atom": 0.3, "mean_states_per_eV_per_atom_in_ranges_from_the_fermi_level": {"−1.5 to 0 eV": 0.48, "−0.3 to 0 eV": 0.29, "0 to 0.3 eV": 0.29, "0 to 1.5 eV": 0.55}, "shares_at_the_fermi_level_percent": {"Ir 5d": 58, "Y 4d": 18, "Sc 3d": 4, "the rest": 20}, "states_at_the_fermi_level_per_eV_per_atom_of_its_element": {"Y 4d": 0.13, "Sc 3d": 0.14, "Ir 5d": 0.35}}, "structure": {"cell": {"a": 4.714, "b": 14.157, "c": 6.962}, "sites": [["Y", "2a", 0, 0, 0], ["Y", "4i", 0, 0.3336, 0], ["Y", "4j", 0, 0.3345, 0.5], ["Sc", "2d", 0, 0, 0.5], ["Ir", "4l", 0, 0.5, 0.2603], ["Ir", "8n", 0, 0.1631, 0.2553]], "relaxed_in": "r²SCAN", "starting_structure": "a calculated one from the Alexandria database"}, "ground_state": {"method": "r²SCAN", "program": "our DFT code", "energy_above_hull_meV_per_atom": 24, "magnetic_order": "none"}, "notes_on_the_results": {"notes": ["Within 1.5 eV of the Fermi level the density of states, per eV and atom and averaged over about 0.1 eV, is highest (1.20) at the lower end of that range. Within 1.5 eV of the Fermi level it is lowest (0.29) at +0.20 eV.", "The remaining notes are on the crystal's structure and ground state.", "The crystal's relaxation began in space group P2/m with 12 atoms in the primitive cell, and ended within 0.03 Å of the higher symmetry of space group Cmmm."]}, "run_times": {"this_property": ["Our DFT code, r²SCAN single point with density of states (12 atoms, 200 k-points, 1,500-point k-mesh for the density of states): 1.9 min on 16 vCPUs (Intel Xeon)."]}}